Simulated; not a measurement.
{"formula": "SrLaIn", "space_group": "P6_3/mmc", "property": "electric field gradients and quadrupole couplings", "method": {"name": "r²SCAN", "program": "dft", "known_error": "In our tests on 74 crystals, 83 quadrupole couplings of various elements lay typically 10% from the measured ones, and within 25% four times in five, though small ones can be far off."}, "notes": ["The gradients are for atoms at rest. Vzz is the tensor's principal value of largest size. A coupling is the size of eQVzz/h, for the isotope's tabulated quadrupole moment Q (Stone, IAEA, INDC(NDS)-0833, 2021).", "Spin–orbit coupling is left out, which can move the gradients at and beside In. In our tests it moved some heavy elements' by next to nothing, and Bi's in Bi₂Se₃ by over half."], "caution": "Some of these results are doubtful; see the notes after them.", "structure": {"cell": {"a": 5.702, "c": 7.397}, "sites": [["Sr", "2a", 0, 0, 0], ["La", "2c", "1/3", "2/3", 0.25], ["In", "2d", "1/3", "2/3", 0.75]], "relaxed_in": "r²SCAN", "starting_structure": "a calculated one from the Alexandria database"}, "values": {"sites": {"Sr": {"Vzz_1e21_V_per_m2": 1.43, "asymmetry": 0.0, "isotope": "87Sr", "quadrupole_coupling_size_MHz": 10.6, "highest_NQR_line_MHz": 1.76}, "La": {"Vzz_1e21_V_per_m2": -3.85, "asymmetry": 0.0, "isotope": "139La", "quadrupole_coupling_size_MHz": 19.2, "highest_NQR_line_MHz": 4.11}, "In": {"Vzz_1e21_V_per_m2": 1.94, "asymmetry": 0.0, "Vzz_axis": "along c", "isotope": "115In", "quadrupole_coupling_size_MHz": 36.3, "highest_NQR_line_MHz": 6.04}}}, "ground_state": {"method": "r²SCAN", "program": "dft", "energy_above_hull_meV_per_atom": 0, "magnetic_order": "none"}, "notes_on_the_results": {"notes": ["By Löwdin's projections, In's p orbital along the axis of Vzz holds 0.85 electrons, and the two across it 0.85 each on average. These counts move charge from anions to cations, so they compare only between sites with like neighbours, and to about 0.03 electron. In our tests an imbalance of under 0.2 electron followed the gradient poorly.", "At Sr and La, a coarser mesh of k-points may change the gradient by up to a quarter, or by 0.04 × 10²¹ V/m² where it is small.", "The remaining notes are on the crystal's structure and ground state.", "The ground state's bands, in r²SCAN, touch or overlap only slightly, and that functional can close a real gap."]}, "run_times": {"this_property": ["r²SCAN single point with electric field gradients (6 atoms, 2,475 k-points): 10 s on 16 vCPUs (AMD EPYC).", "r²SCAN single point with electric field gradients (6 atoms, 1,089 k-points): 18 s on 4 vCPUs (AMD EPYC).", "r²SCAN single point (6 atoms, 567 k-points): 14 s on 4 vCPUs (AMD EPYC).", "Together these used 4.8 vCPU-minutes."]}}